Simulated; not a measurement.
{"formula": "CaPd(PO4)2", "space_group": "P-3", "property": "elastic stiffness", "method": {"name": "r²SCAN, from the stresses under strains of about 1% with the atoms relaxed, at 0 K", "program": "dft", "known_error": "In our tests of r²SCAN on semiconductors and insulators without moments, the bulk modulus was typically 6% from the measured one (167 crystals), and the shear modulus 4%, mostly too high (57)."}, "notes": ["The constants are the independent ones, in Voigt's notation, with x along a and y in the plane of a and b.", "The first three moduli are a polycrystal's, as Hill's means of Reuss's and Voigt's bounds, and they give the sound speeds and the Debye temperature. The hydrostatic bulk modulus is a single crystal's, in the limit of zero pressure. The minimum conductivity is Cahill's estimate of what vibrations alone would carry in the same solid fully disordered, at high temperature, and isn't the crystal's.", "An elastically stable crystal can still have unstable vibrations.", "The remaining notes are on the crystal's structure and ground state.", "In our tests on compounds of Rh, Ir, Pd, Pt or Au with oxygen or a halogen, the gap in r²SCAN was typically 30 to 50% narrower than HSE06's, which may itself be too wide."], "structure": {"cell": {"a": 4.72, "c": 7.123}, "sites": [["Ca", "1a", 0, 0, 0], ["Pd", "1b", 0, 0, 0.5], ["P", "2d", "1/3", "2/3", 0.2569], ["O", "2d", "1/3", "2/3", 0.045], ["O", "6g", 0.0369, 0.3376, 0.3212]], "relaxed_in": "r²SCAN", "starting_structure": "a calculated one from the Alexandria database"}, "values": {"bulk_modulus_GPa": 72.3, "shear_modulus_GPa": 40.9, "young_modulus_GPa": 103, "poisson_ratio": 0.26, "elastically_stable": true, "elastic_constants_GPa": {"C11": 132, "C12": 40.4, "C13": 50.7, "C33": 105, "C44": 45.0, "C14": 9.0, "C15": -4.5}, "density_g_per_cm3": 4.07, "hydrostatic_bulk_modulus_GPa": 72.1, "bulk_modulus_bounds_GPa": [72.1, 72.5], "shear_modulus_bounds_GPa": [39.6, 42.2], "universal_anisotropy_index": 0.34, "bulk_over_shear_modulus": 1.77, "young_moduli_along_x_y_z_GPa": [102, 102, 75.5], "linear_compressibilities_along_x_y_z_per_TPa": [4.21, 4.21, 5.44], "longitudinal_sound_speed_km_per_s": 5.59, "transverse_sound_speed_km_per_s": 3.17, "mean_sound_speed_km_per_s": 3.53, "debye_temperature_K": 466, "minimum_lattice_thermal_conductivity_W_per_m_K": 1.3}, "ground_state": {"method": "r²SCAN", "program": "dft", "energy_above_hull_meV_per_atom": 61, "magnetic_order": "none"}, "run_times": {"this_property": ["r²SCAN relaxation in a fixed cell for the elastic constants, 5 runs (12 atoms, 144 k-points): from 6 s (2 steps) to 39 s (6 steps) on 16 vCPUs, summing to 99 s."]}}